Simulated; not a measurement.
{"formula": "CrGeWO6", "space_group": "P4_2nm", "property": "magnetic ground state among collinear orders", "method": {"name": "r²SCAN+U (U = 1 eV on Cr and 3 eV on W)", "program": "dft", "known_error": "On oxides and halides with a U in our tests, it told rightly whether a magnet has a net moment or is an antiferromagnet in 158 of 184, missed measured ordered moments by 0.3 μB on average, and gave an order to 10 of 11 that really have none. Its competing phases and elements may have used one too. Put on one zero, their energies agreed within 0.13 meV per atom in nine of ten, but about one magnetic run in fifty ended in another state."}, "notes": ["The moments are spins alone, and a site's is that within a sphere whose radius is about 0.4 of its atom's shortest bond. That holds only a third to three quarters of a 4d or 5d ion's spin.", "The values with spin–orbit coupling rest on a further run, with no atom moved and the spins started along c. All the others leave it out.", "The gap in r²SCAN+U may be too narrow, but a U on Mo or W can also open a gap in a crystal that is really a metal.", "The magnetic orders were compared without spin–orbit coupling, which is strong on W, and can change which is lowest."], "caution": "Some of these results are doubtful; see the notes after them.", "values": {"magnetic_order": "antiferromagnetic", "kind_of_order_is_decided_in_this_method": true, "net_moment_μB_per_formula_unit": 0.0, "site_moments_μB": {"Cr": [2.41, -2.41], "W": [0.47, -0.47]}, "with_spin_orbit": {"sizes_of_spin_moments_μB": {"Cr": 2.41, "W": 0.46}}, "without_it_on_the_same_k_points": {"sizes_of_spin_moments_μB": {"Cr": 2.41, "W": 0.47}}, "list_of_orders": [{"order": "the ground state's order (spins opposed in all of the Cr–W pairs at 3.03 Å, none at 3.52 Å and none of the Cr–Cr pairs at 4.50 Å)", "energy_meV_per_magnetic_atom": -11.7}, {"order": "spins opposed in half of the Cr–W pairs at 3.03 Å, none at 3.52 Å and none of the Cr–Cr pairs at 4.50 Å", "energy_meV_per_magnetic_atom": -6.0}, {"order": "spins opposed in all of the Cr–W pairs at 3.03 Å, half at 3.52 Å and all of the Cr–Cr pairs at 4.50 Å", "energy_meV_per_magnetic_atom": -4.6}, {"order": "parallel spins", "energy_meV_per_magnetic_atom": 0}, {"order": "Cr opposed to W (spins opposed in all of the Cr–W pairs at 3.03 Å, all at 3.52 Å and none of the Cr–Cr pairs at 4.50 Å)", "energy_meV_per_magnetic_atom": 7.1}]}, "structure": {"cell": {"a": 4.509, "c": 9.015}, "sites": [["Cr", "2a", 0, 0, 0], ["Ge", "2a", 0, 0, 0.3355], ["W", "2a", 0, 0, 0.6686], ["O", "4c", 0.1912, 0.1912, 0.4971], ["O", "4c", 0.1955, 0.1955, 0.1752], ["O", "4c", 0.204, 0.204, 0.8361]], "relaxed_in": "r²SCAN+U (U = 1 eV on Cr and 3 eV on W)", "starting_structure": "a calculated one from the Alexandria database"}, "ground_state": {"method": "r²SCAN+U", "program": "dft", "energy_above_hull_meV_per_atom": 0}, "notes_on_the_results": {"notes": ["By their coarse meshes of k-points, the list's energies can be several meV off.", "Spins are opposed in all of the Cr–W pairs at 2.99 Å and in none at 3.53 Å. The spins form (001) layers 1.5 to 3.0 Å apart, two up and two down.", "This is the lowest state found from 15 collinear starts. The list's distances and energies, per Cr or W atom, are from rougher runs with fewer k-points, on the structure relaxed from parallel spins. With the two compared states relaxed and with the full k-points, this state lies 17.3 meV per Cr or W atom below parallel spins. The list leaves out further states, from −4.1 up.", "The electrons with a U may settle in several states, and this is the lowest that a search found in this cell."]}}